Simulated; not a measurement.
{"formula": "ScF3", "space_group": "Pm-3m", "property": "the electronic and static permittivities, Born charges and optical vibrations at Γ", "method": {"name": "the dielectric response, starting from the crystal as relaxed in revPBE", "program": "our DFT code", "run_in": "revPBE", "as_run": ["Our DFT code calculated the response to a field and the vibrations at Γ by perturbation theory in revPBE, for the relaxed crystal."], "by_quantity": ["birefringence: revPBE, of the electrons alone, at long wavelengths; in size", "refractive index: revPBE, of the electrons alone, at long wavelengths"], "in_general": "Perturbation theory gives the electronic permittivity and, except in most magnets, the Born charges. Where it can't take the ground state's functional, another stands in. Harmonic vibrations give the ions' part. Against measurements, r²SCAN's electronic permittivity was typically 5% off (HSE06's 2%), at worst 31% high or 66% low, and the top frequency 3%. Across 120 crystals, r²SCAN's static permittivity was typically 4% off below 20, and 21% above. Our DFT code gives the electrons' response and force constants. A repeat uses VASP. Our own scripts take slopes where runs give only forces or Berry phases, impose symmetry and sum rules, find the modes, and apply Gonze and Lee's formulas."}, "notes": ["Our DFT code calculated the response to a field and the vibrations at Γ by perturbation theory in revPBE, for the relaxed crystal."], "structure": {"cell": {"a": 4.097}, "sites": [["Sc", "1a", 0, 0, 0], ["F", "3d", 0.5, 0, 0]], "relaxed_in": "revPBE", "starting_structure": "a measured one from the Crystallography Open Database"}, "values": {"electronic_permittivity": 2.21, "static_permittivity": 9.4, "refractive_index": 1.487, "birefringence": 0, "lowest_optical_vibration_at_Γ_in_cm⁻¹": 137, "highest_vibration_at_Γ_without_the_longitudinal_shift_in_cm⁻¹": 390, "highest_vibration_at_Γ_with_the_longitudinal_shift_in_cm⁻¹": 615}, "notes_on_the_results": {"notes": ["Electronic permittivity ε∞, with the ions held: 2.21. Well below the gap and above the vibrations, the mean gives a refractive index of 1.487.", "Born charges in e, as means over directions: Sc +4.00, F −1.33 (principal values −2.70, −0.65 and −0.65).", "Static permittivity, with the ions free and the cell held: 9.45. Of the 7.23 that the ions add to the mean, 4.75 comes from the vibration at 196 cm⁻¹ (kinetic energy 58% F and 42% Sc) and 2.49 from that at 390 cm⁻¹ (86% F and 14% Sc). The polar vibrations' mean frequency, weighted by what each adds and taken over inverse squares, is 227 cm⁻¹.", "Optical vibrations at Γ, without the longitudinal shift, in cm⁻¹: 137 (×3), 196* (×3), 390* (×3). Those marked * are infrared-active. The lowest one's kinetic energy is 100% F, and the highest one's 86% F and 14% Sc. With the field that a long polar wave brings, the highest frequency in any direction is 615 cm⁻¹, and that vibration's kinetic energy is 63% F and 37% Sc."]}, "run_times": {"this_calculation": ["Our DFT code, revPBE DFPT Γ-point phonons, permittivity and Born charges with their ground state (4 atoms, 128 k-points): 10 s on 4 vCPUs (Intel Xeon)."]}}